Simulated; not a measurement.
{"formula": "Sc6MgIn", "space_group": "P4/mmm", "property": "optical response and colour of a metal", "method": {"name": "r²SCAN", "program": "dft", "known_error": "In our tests on 21 metals, its reflectance near 633 nm missed the measured one by 4 percentage points in the median, but by 19 to 28 in copper, TiN and AuAl₂, and in an earlier test by 38 in VN."}, "notes": ["The spectrum is that of independent particles, without local fields or spin–orbit coupling. The free electrons' damping isn't calculated, but taken as 0.1 eV. The transitions between bands are smeared by 0.1 eV, and their lifetimes, which would smooth peaks and dips, are left out.", "A reflectance is a flat surface's at normal incidence, and the colour is that of its mirror reflection in daylight. They and ε are means over polarisations. The film is free-standing and has that mean ε, and the sunlight is AM1.5G. The sphere is far smaller than the wavelength, and a value for a range is a mean over photon energy. The dip is the lowest clear local minimum from 390 to 750 nm, and its place is only rough.", "These are the figures of the magnetic order that is given, and can change much with that order. The plasma energy and colour can be far off if the moments are false.", "The lowest plasmon is taken as the first energy at which ε₁ rises through zero with an ε₂ under 2, or under 5 if that zero is sharp. The strongest peak of energy loss can lie far higher. Over 8 eV ε₁ often grazes zero, so the plasmon can be many eV wide, and another zero could have counted. Its energy hasn't been tested against measurement.", "The remaining notes are on the crystal's structure and ground state.", "r²SCAN can give a metal moments that are too large, or that the real one lacks, and can choose the wrong order."], "caution": "The crystal's structure or ground state is in some doubt; see the notes after the results.", "structure": {"cell": {"a": 4.545, "c": 9.205}, "sites": [["Sc", "1a", 0, 0, 0], ["Sc", "1b", 0, 0, 0.5], ["Sc", "4i", 0, 0.5, 0.2554], ["Mg", "1c", 0.5, 0.5, 0], ["In", "1d", 0.5, 0.5, 0.5]], "relaxed_in": "r²SCAN", "starting_structure": "a calculated one from the Alexandria database"}, "values": {"unscreened_plasma_energy_of_free_electrons_eV": 2.67, "least_unscreened_plasma_energy_over_polarisations_eV": 2.36, "polarisation_of_plasmon_and_onset": "across c", "lowest_plasmon_eV": 12.63, "interband_onset_eV": null, "reflectance_percent": {"450 nm": 40, "550 nm": 49, "633 nm": 58, "650 nm": 58}, "permittivity_at_633_nm": {"ε1": -5.9, "ε2": 13}, "dip_in_reflectance": {"wavelength_nm": 480, "reflectance_percent": 39}, "interband_ε2": {"0.5 eV": 55, "0.75 eV": 49, "1 eV": 34, "1.25 eV": 30, "1.5 eV": 20, "2 eV": 13, "3 eV": 9.7, "5 eV": 6.1}, "plasmonic_quality_−ε1/ε2_at_633_nm": 0.43, "colour_CIELAB": {"L*": 76, "a*": 7, "b*": 12, "C*": 13}, "sunlight_absorbed_by_an_opaque_piece_percent": 43, "daylight_through_a_10_nm_film_percent": 42, "width_of_hyperbolic_range_eV": 0.0, "absorption_of_a_small_sphere_in_water_um2_per_um3": {"400 to 700 nm": 25, "700 to 1350 nm": 6.1}, "mean_interband_ε2_from_800_to_2500_nm": 37}, "ground_state": {"method": "r²SCAN", "program": "dft", "energy_above_hull_meV_per_atom": 40, "magnetic_order": "ferromagnetic", "kind_of_order_is_decided_in_this_method": false}, "notes_on_the_results": {"notes": ["The free electrons' plasma energy is 2.67 eV (2.8 across c and 2.4 along c). The plasmon is given for light polarised across c, where the crystal conducts best. That polarisation's ε₁ first rises through zero at 2.60 eV, but with an ε₂ of 8.7 that is too damped to count as a plasmon. The lowest zero that is sharp, or has little loss, is the plasmon at 12.63 eV.", "Up to 8 eV, the mean ε₂ of the transitions between bands has local peaks of 10 at 3.2 eV and 7.6 at 5.6 eV. For light polarised across c, the ε₂ of the transitions between bands is already over 1 at 0.3 eV, the lowest energy that is looked at, so no onset is given. A clear window, in which it stays under 1 just above the plasmon, is looked for only where the plasmon lies under 5 eV.", "At 633 nm, depending on the polarisation, it reflects 57% across c and 59% along c, a contrast of 2 points.", "Between 0.5 and 5 eV, a small sphere of it in water absorbs with its most prominent peak at 4.00 eV, where its cross-section for each volume is 73 μm² per μm³ and ε is −1.8 + 5.2i for the polarisation that absorbs most. The sphere's plasmon needs ε₁ near −3.5 and a small ε₂.", "From 0.48 eV to 0.67 eV, ε₁ is negative for one polarisation and positive for another, and that is the widest of several such stretches. But to count as hyperbolic it has to be larger in size than ε₂ in both, and no such range is 0.05 eV wide. Within that stretch it comes nearest at 0.57 eV, where ε is −1.8 + 54i across c and 2.2 + 63i along c.", "The remaining notes are on the crystal's structure and ground state.", "The magnetic order is undecided, since the lowest states are too close to rank with confidence."]}, "run_times": {"this_property": ["r²SCAN single point with independent-particle optics (8 atoms, 486 k-points, 133 bands, k·p interpolation between the k-points, spin-polarised): 2.6 min on 4 vCPUs (AMD EPYC)."]}}